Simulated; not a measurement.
{"formula": "C3H16Cd2N2O14S3", "space_group": "P-1", "property": "band gap under pressure", "method": {"name": "r²SCAN+rVV10, from cells of slightly less and more volume with the shape and atoms relaxed, at 0 K", "program": "dft", "known_error": "In our tests of r²SCAN on nine mostly stiff crystals without moments, the gap's dE/d ln V was on average 1.0 eV from the measured one and its dE/dP 7 meV per GPa, though a soft crystal's error per GPa can be many times that."}, "notes": ["The remaining notes are on the crystal's structure and ground state.", "The gap in r²SCAN+rVV10 is typically 20 to 30% too narrow, by our tests."], "caution": "Some of these results are doubtful; see the notes after them.", "structure": {"cell": {"a": 8.183, "b": 8.587, "c": 11.136, "alpha": 83.98, "beta": 73.14, "gamma": 75.34}, "sites": [["N", "2i", 0.1391, 0.3105, 0.217], ["N", "2i", 0.3226, 0.2518, 0.8043], ["H", "2i", 0.022, 0.3659, 0.1973], ["H", "2i", 0.0506, 0.8663, 0.1083], ["H", "2i", 0.0941, -0.0048, 0.8063], ["H", "2i", 0.1636, 0.3843, 0.2729], ["H", "2i", 0.1097, 0.1936, 0.0158], ["H", "2i", 0.1233, 0.2065, 0.2702], ["H", "2i", 0.2142, 0.2324, 0.7842], ["H", "2i", 0.283, 0.3891, 0.0448], ["H", "2i", 0.2894, 0.6913, 0.126], ["H", "2i", 0.2494, 0.0389, 0.0799], ["H", "2i", 0.2871, 0.3678, 0.8357], ["H", "2i", 0.3851, 0.5733, 0.2153], ["H", "2i", 0.4038, 0.23, 0.1214], ["H", "2i", 0.4217, 0.2447, 0.7214], ["H", "2i", 0.3791, 0.011, 0.8623], ["H", "2i", 0.5052, 0.1289, 0.8999], ["Cd", "2i", 0.0499, 0.786, 0.3676], ["Cd", "2i", 0.4518, 0.7238, 0.6062], ["C", "2i", 0.28, 0.2752, 0.0978], ["C", "2i", 0.2428, 0.1535, 0.0264], ["C", "2i", 0.3734, 0.1259, 0.8979], ["S", "2i", 0.1999, 0.5027, 0.5578], ["S", "2i", 0.2578, 0.6863, 0.8745], ["S", "2i", 0.3053, 1.0021, 0.4182], ["O", "2i", 0.0384, 0.1119, 0.8112], ["O", "2i", 0.084, 0.4111, 0.6485], ["O", "2i", 0.1003, 0.671, 0.5457], ["O", "2i", 0.1477, 0.5685, 0.9039], ["O", "2i", 0.1628, 1.0056, 0.3588], ["O", "2i", 0.2048, 0.8062, 0.776], ["O", "2i", 0.2319, 0.0627, 0.5464], ["O", "2i", 0.2375, 0.7746, 0.9874], ["O", "2i", 0.2984, 0.6742, 0.2125], ["O", "2i", 0.2674, 0.4283, 0.4331], ["O", "2i", 0.3492, 0.5015, 0.6082], ["O", "2i", 0.4224, 0.0995, 0.3368], ["O", "2i", 0.4072, 0.8317, 0.4244], ["O", "2i", 0.4451, 0.6063, 0.8205]], "relaxed_in": "r²SCAN+rVV10", "starting_structure": "a measured one from the Crystallography Open Database"}, "values": {"gap_slope_with_pressure_meV_per_GPa": null, "gap_slope_with_log_volume_eV": null, "least_direct_gap_slope_with_log_volume_eV": null, "hydrostatic_bulk_modulus_GPa": null}, "ground_state": {"method": "r²SCAN+rVV10", "program": "dft", "energy_above_hull_meV_per_atom": 69, "band_gap_eV": 4.94, "magnetic_order": "none"}, "notes_on_the_results": {"notes": ["Under pressure the structure rearranges, with atoms moving by up to 0.19 Å, so the numbers that follow may be far off, and don't count as results. With 2% less and more volume (steps of 0.02 in ln V), and the shape and atoms relaxed, the pressure changes by +0.64 and −0.53 GPa, which is a bulk modulus of 29.3 GPa. Each 1% of volume changes a by 0.52%, b by 0.15% and c by 0.35%, and the angles too. The r²SCAN+rVV10 gap changes by +60 meV when squeezed and by −58 meV when stretched, so dE/d ln V is −2.95 eV and dE/dP is 100.9 meV per GPa. The least direct gap changes by +56 meV when squeezed and by −56 meV when stretched, so its dE/d ln V is −2.80 eV and its dE/dP is 95.6 meV per GPa."]}, "run_times": {"this_property": ["r²SCAN+rVV10 relaxation in a fixed cell, 9 runs (80 atoms, 60 k-points): from 49 s (1 step) to 4.8 min (8 steps) on 16 vCPUs, summing to 22 min.", "r²SCAN+rVV10 single point with band energies, 3 runs (80 atoms, 18 k-points): from 18 s to 62 s (both of those: bands at 38 k-points) on 16 vCPUs, summing to 2.2 min.", "Together these used 6.5 vCPU-hours."]}}